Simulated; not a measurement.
{"material": "amorphous Al₀.₅Ho₀.₅O₁.₂₉N₀.₁₄ on 4H-SiC", "family": "amorphous insulators on GaN and silicon carbide", "design": {"channel": "4H-SiC", "host": "Ho", "guest": "Al", "share": 0.5, "nitrogen": 0.1}, "what": "one periodic stack of amorphous Al₀.₅Ho₀.₅O₁.₂₉N₀.₁₄ and 4H-SiC(0001), with two interfaces", "formula": "Al22Ho22C120H24N8O66Si120", "method": "Quenched from the melt with the learned potential PET-MAD, and partly relaxed in r²SCAN (our DFT code) with the channel's inner planes held. The barriers use this stack's line-up, HSE06 edges for the channel, and dielectric-dependent PBE0 edges for the vibrating glass. The channel is two mirrored halves, whose backs are capped with hydrogen and face each other across a gap.", "check_against_measurements": {"summary": "Barriers for holes were compared with 18 photoemission values from three groups, mostly of simple oxides on GaN. A change of insulator within one group's values was 0.63 eV off, against 1.03 eV for predicting no change, but among the metal oxides alone it was hardly better than predicting no change. Barriers for electrons failed the same check (1.6 eV off, no better than no change), and oxynitrides, the interface's own dipole and the other properties are unchecked.", "properties": {"barrier for holes": {"bar": "missed, with an error in a change of 0.63 eV, where 0.5 was allowed and predicting no change gives 1.03", "least_change_taken_as_resolved": "0.65 eV"}}, "failed": {"barrier for electrons": "an error in a change of 1.63 eV, against a bar of 0.50 and 1.60 for predicting no change"}}, "known_limit": "Against 12 measured cases on GaN and SiC, ten of this method's conduction edges were within about 0.8 eV, as often high as low. MgO's was about 3 eV too low, and that of an oxide of Al and Ti 1.5 eV too high. So a change in the barrier for electrons between insulators was no better than predicting none. Where our DFT code holds a lanthanide's 4f shell in the core, it uses pslibrary's PAW files with an added f projector. That projector was set by agreement with VASP, so a repeat in VASP isn't wholly independent.", "caveats": ["The learned potential treated Ho as Y. DFT has Ho with its 4f shell in the core, so the edges leave out any 4f levels.", "By our own rule, a cell is partly crystallised if its cations' strongest Bragg peak is over half a perfect crystal's. Glassy ones have 0.15 to 0.4 of it, and some lie between.", "The hybrid's gaps of these glasses can miss those of real films by about 2 eV either way. Silica's is 9.9 eV against a measured 8.9 (Afanas'ev and Stesmans, 2000), and MgO's barriers on GaN are 2.3 eV for holes and 0.1 for electrons, against a measured 1.2 and 2.8 (Supardan and colleagues, 2019)."], "against_photoemission": "This very pair wasn't compared. In the check's Al₂O₃ on 4H-SiC, the insulator's conduction edge over the channel's valence edge is 0.82 eV below one group's measured value, and the barrier for holes is 0.71 eV above one group's measured value. In the check's Al₂Hf₂O₇ on 4H-SiC, the insulator's conduction edge over the channel's valence edge is 0.24 eV below one group's measured value, and the barrier for holes is 1.01 eV above one group's measured value. Nitrogen moves the valence edge, and this design may miss by another amount.", "quench_ps": 13.8, "partly_crystallised": false, "strongest_bragg_peak_of_the_cations": 0.227, "barriers_ev": {"electrons": 0.439, "holes": 1.735}, "r2scan_gap_at_one_k_point_ev": 2.9, "largest_force_left_ev_angstrom": 0.13, "structure_from_learned_potential": {"lattice_angstrom": [[9.228, 5.328, 0.0], [-9.228, 5.328, 0.0], [0.0, 0.0, 46.075]], "sites_fractional": [["Si", 0.0044, 0.5053, 0.594], ["Si", 0.1682, 0.8364, 0.5937], ["Si", 0.0003, 0.0075, 0.594], ["Si", 0.1745, 0.3422, 0.5939], ["Si", 0.3364, 0.6723, 0.5956], ["Si", 0.3383, 0.1735, 0.5947], ["Si", 0.4996, 0.5028, 0.5974], ["Si", 0.6686, 0.8355, 0.5979], ["Si", 0.5032, 0.0038, 0.5952], ["Si", 0.6665, 0.3357, 0.5951], ["Si", 0.8353, 0.6686, 0.5959], ["Si", 0.8355, 0.1694, 0.5945], ["C", 0.1694, 0.6706, 0.5805], ["C", 0.3358, 0.0039, 0.5816], ["C", 0.1704, 0.1718, 0.581], ["C", 0.3383, 0.5071, 0.5815], ["C", 0.5035, 0.8371, 0.5824], ["C", 0.5027, 0.3392, 0.5814], ["C", 0.6673, 0.6686, 0.5831], ["C", 0.832, 0.0016, 0.5813], ["C", 0.6693, 0.1702, 0.5814], ["C", 0.8351, 0.5017, 0.5817], ["C", 0.0009, 0.8381, 0.5819], ["C", 0.003, 0.3368, 0.5814], ["Si", 0.1673, 0.6672, 0.5398], ["Si", 0.3339, 0.0007, 0.5402], ["Si", 0.1675, 0.1675, 0.54], ["Si", 0.3347, 0.5015, 0.5403], ["Si", 0.5009, 0.8339, 0.5408], ["Si", 0.5005, 0.3349, 0.5403], ["Si", 0.6662, 0.6668, 0.5412], ["Si", 0.8323, 0.9996, 0.5403], ["Si", 0.6671, 0.1671, 0.5402], ["Si", 0.8332, 0.5001, 0.5403], ["Si", 0.9997, 0.834, 0.5403], ["Si", 0.0003, 0.3338, 0.54], ["C", 0.1667, 0.5, 0.5266], ["C", 0.3333, 0.8333, 0.5266], ["C", 0.1667, 1.0, 0.5266], ["C", 0.3333, 0.3333, 0.5266], ["C", 0.5, 0.6667, 0.5266], ["C", 0.5, 0.1667, 0.5266], ["C", 0.6667, 0.5, 0.5266], ["C", 0.8333, 0.8333, 0.5266], ["C", 0.6667, 1.0, 0.5266], ["C", 0.8333, 0.3333, 0.5266], ["C", 0.0, 0.6667, 0.5266], ["C", 0.0, 0.1667, 0.5266], ["Si", 0.1667, 0.5, 0.4855], ["Si", 0.3333, 0.8333, 0.4855], ["Si", 0.1667, 1.0, 0.4855], ["Si", 0.3333, 0.3333, 0.4855], ["Si", 0.5, 0.6667, 0.4855], ["Si", 0.5, 0.1667, 0.4855], ["Si", 0.6667, 0.5, 0.4855], ["Si", 0.8333, 0.8333, 0.4855], ["Si", 0.6667, 1.0, 0.4855], ["Si", 0.8333, 0.3333, 0.4855], ["Si", 0.0, 0.6667, 0.4855], ["Si", 0.0, 0.1667, 0.4855], ["C", 0.1667, 0.6667, 0.4718], ["C", 0.3333, 0.0, 0.4718], ["C", 0.1667, 0.1667, 0.4718], ["C", 0.3333, 0.5, 0.4718], ["C", 0.5, 0.8333, 0.4718], ["C", 0.5, 0.3333, 0.4718], ["C", 0.6667, 0.6667, 0.4718], ["C", 0.8333, 0.0, 0.4718], ["C", 0.6667, 0.1667, 0.4718], ["C", 0.8333, 0.5, 0.4718], ["C", 0.0, 0.8333, 0.4718], ["C", 0.0, 0.3333, 0.4718], ["Si", 0.1667, 0.6667, 0.4308], ["Si", 0.3333, 0.0, 0.4308], ["Si", 0.1667, 0.1667, 0.4308], ["Si", 0.3333, 0.5, 0.4308], ["Si", 0.5, 0.8333, 0.4308], ["Si", 0.5, 0.3333, 0.4308], ["Si", 0.6667, 0.6667, 0.4308], ["Si", 0.8333, 0.0, 0.4308], ["Si", 0.6667, 0.1667, 0.4308], ["Si", 0.8333, 0.5, 0.4308], ["Si", 0.0, 0.8333, 0.4308], ["Si", 0.0, 0.3333, 0.4308], ["C", 1.0, 0.5, 0.4173], ["C", 0.1667, 0.8333, 0.4173], ["C", 0.0, 0.0, 0.4173], ["C", 0.1667, 0.3333, 0.4173], ["C", 0.3333, 0.6667, 0.4173], ["C", 0.3333, 0.1667, 0.4173], ["C", 0.5, 0.5, 0.4173], ["C", 0.6667, 0.8333, 0.4173], ["C", 0.5, 1.0, 0.4173], ["C", 0.6667, 0.3333, 0.4173], ["C", 0.8333, 0.6667, 0.4173], ["C", 0.8333, 0.1667, 0.4173], ["Si", 1.0, 0.5, 0.3762], ["Si", 0.1667, 0.8333, 0.3762], ["Si", 0.0, 0.0, 0.3762], ["Si", 0.1667, 0.3333, 0.3762], ["Si", 0.3333, 0.6667, 0.3762], ["Si", 0.3333, 0.1667, 0.3762], ["Si", 0.5, 0.5, 0.3762], ["Si", 0.6667, 0.8333, 0.3762], ["Si", 0.5, 1.0, 0.3762], ["Si", 0.6667, 0.3333, 0.3762], ["Si", 0.8333, 0.6667, 0.3762], ["Si", 0.8333, 0.1667, 0.3762], ["C", 0.1667, 0.6667, 0.3625], ["C", 0.3333, 0.0, 0.3625], ["C", 0.1667, 0.1667, 0.3625], ["C", 0.3333, 0.5, 0.3625], ["C", 0.5, 0.8333, 0.3625], ["C", 0.5, 0.3333, 0.3625], ["C", 0.6667, 0.6667, 0.3625], ["C", 0.8333, 0.0, 0.3625], ["C", 0.6667, 0.1667, 0.3625], ["C", 0.8333, 0.5, 0.3625], ["C", 0.0, 0.8333, 0.3625], ["C", 0.0, 0.3333, 0.3625], ["H", 0.1667, 0.6667, 0.3393], ["H", 0.3333, 0.0, 0.3393], ["H", 0.1667, 0.1667, 0.3393], ["H", 0.3333, 0.5, 0.3393], ["H", 0.5, 0.8333, 0.3393], ["H", 0.5, 0.3333, 0.3393], ["H", 0.6667, 0.6667, 0.3393], ["H", 0.8333, 0.0, 0.3393], ["H", 0.6667, 0.1667, 0.3393], ["H", 0.8333, 0.5, 0.3393], ["H", 0.0, 0.8333, 0.3393], ["H", 0.0, 0.3333, 0.3393], ["Si", 0.0027, 0.504, 0.0001], ["Si", 0.1638, 0.8344, 0.998], ["Si", 0.9978, 0.0046, 0.9995], ["Si", 0.1646, 0.3325, 0.9992], ["Si", 0.3333, 0.6726, 0.0012], ["Si", 0.3329, 0.1695, 0.9988], ["Si", 0.4956, 0.5038, 0.9986], ["Si", 0.6653, 0.8376, 0.9994], ["Si", 0.5002, 0.0076, 0.0009], ["Si", 0.6658, 0.3372, 0.0028], ["Si", 0.832, 0.6685, 0.0006], ["Si", 0.8307, 0.1703, 0.9994], ["C", 0.1659, 0.6705, 0.0136], ["C", 0.3301, 0.0015, 0.0128], ["C", 0.166, 0.1681, 0.0132], ["C", 0.3299, 0.502, 0.0132], ["C", 0.5004, 0.8388, 0.0142], ["C", 0.4979, 0.3375, 0.0135], ["C", 0.6646, 0.6689, 0.0125], ["C", 0.8317, 0.0032, 0.0133], ["C", 0.6663, 0.1708, 0.0145], ["C", 0.8353, 0.5036, 0.0144], ["C", 0.9986, 0.8365, 0.0128], ["C", 0.0001, 0.3357, 0.013], ["Si", 0.1665, 0.6675, 0.0546], ["Si", 0.3323, 0.9999, 0.0542], ["Si", 0.1666, 0.1668, 0.0543], ["Si", 0.3326, 0.5, 0.0544], ["Si", 0.5003, 0.8344, 0.0548], ["Si", 0.4991, 0.3341, 0.0546], ["Si", 0.6661, 0.6669, 0.0542], ["Si", 0.833, 0.0005, 0.0544], ["Si", 0.6667, 0.1669, 0.0551], ["Si", 0.8341, 0.5009, 0.0551], ["Si", 0.0001, 0.8342, 0.0542], ["Si", 0.0003, 0.3337, 0.0543], ["C", 0.1667, 0.5, 0.0682], ["C", 0.3333, 0.8333, 0.0682], ["C", 0.1667, 1.0, 0.0682], ["C", 0.3333, 0.3333, 0.0682], ["C", 0.5, 0.6667, 0.0682], ["C", 0.5, 0.1667, 0.0682], ["C", 0.6667, 0.5, 0.0682], ["C", 0.8333, 0.8333, 0.0682], ["C", 0.6667, 1.0, 0.0682], ["C", 0.8333, 0.3333, 0.0682], ["C", 0.0, 0.6667, 0.0682], ["C", 0.0, 0.1667, 0.0682], ["Si", 0.1667, 0.5, 0.1093], ["Si", 0.3333, 0.8333, 0.1093], ["Si", 0.1667, 1.0, 0.1093], ["Si", 0.3333, 0.3333, 0.1093], ["Si", 0.5, 0.6667, 0.1093], ["Si", 0.5, 0.1667, 0.1093], ["Si", 0.6667, 0.5, 0.1093], ["Si", 0.8333, 0.8333, 0.1093], ["Si", 0.6667, 1.0, 0.1093], ["Si", 0.8333, 0.3333, 0.1093], ["Si", 0.0, 0.6667, 0.1093], ["Si", 0.0, 0.1667, 0.1093], ["C", 0.1667, 0.6667, 0.123], ["C", 0.3333, 0.0, 0.123], ["C", 0.1667, 0.1667, 0.123], ["C", 0.3333, 0.5, 0.123], ["C", 0.5, 0.8333, 0.123], ["C", 0.5, 0.3333, 0.123], ["C", 0.6667, 0.6667, 0.123], ["C", 0.8333, 0.0, 0.123], ["C", 0.6667, 0.1667, 0.123], ["C", 0.8333, 0.5, 0.123], ["C", 0.0, 0.8333, 0.123], ["C", 0.0, 0.3333, 0.123], ["Si", 0.1667, 0.6667, 0.164], ["Si", 0.3333, 0.0, 0.164], ["Si", 0.1667, 0.1667, 0.164], ["Si", 0.3333, 0.5, 0.164], ["Si", 0.5, 0.8333, 0.164], ["Si", 0.5, 0.3333, 0.164], ["Si", 0.6667, 0.6667, 0.164], ["Si", 0.8333, 0.0, 0.164], ["Si", 0.6667, 0.1667, 0.164], ["Si", 0.8333, 0.5, 0.164], ["Si", 0.0, 0.8333, 0.164], ["Si", 0.0, 0.3333, 0.164], ["C", 1.0, 0.5, 0.1775], ["C", 0.1667, 0.8333, 0.1775], ["C", 0.0, 0.0, 0.1775], ["C", 0.1667, 0.3333, 0.1775], ["C", 0.3333, 0.6667, 0.1775], ["C", 0.3333, 0.1667, 0.1775], ["C", 0.5, 0.5, 0.1775], ["C", 0.6667, 0.8333, 0.1775], ["C", 0.5, 1.0, 0.1775], ["C", 0.6667, 0.3333, 0.1775], ["C", 0.8333, 0.6667, 0.1775], ["C", 0.8333, 0.1667, 0.1775], ["Si", 1.0, 0.5, 0.2186], ["Si", 0.1667, 0.8333, 0.2186], ["Si", 0.0, 0.0, 0.2186], ["Si", 0.1667, 0.3333, 0.2186], ["Si", 0.3333, 0.6667, 0.2186], ["Si", 0.3333, 0.1667, 0.2186], ["Si", 0.5, 0.5, 0.2186], ["Si", 0.6667, 0.8333, 0.2186], ["Si", 0.5, 1.0, 0.2186], ["Si", 0.6667, 0.3333, 0.2186], ["Si", 0.8333, 0.6667, 0.2186], ["Si", 0.8333, 0.1667, 0.2186], ["C", 0.1667, 0.6667, 0.2323], ["C", 0.3333, 0.0, 0.2323], ["C", 0.1667, 0.1667, 0.2323], ["C", 0.3333, 0.5, 0.2323], ["C", 0.5, 0.8333, 0.2323], ["C", 0.5, 0.3333, 0.2323], ["C", 0.6667, 0.6667, 0.2323], ["C", 0.8333, 0.0, 0.2323], ["C", 0.6667, 0.1667, 0.2323], ["C", 0.8333, 0.5, 0.2323], ["C", 0.0, 0.8333, 0.2323], ["C", 0.0, 0.3333, 0.2323], ["H", 0.1667, 0.6667, 0.2555], ["H", 0.3333, 0.0, 0.2555], ["H", 0.1667, 0.1667, 0.2555], ["H", 0.3333, 0.5, 0.2555], ["H", 0.5, 0.8333, 0.2555], ["H", 0.5, 0.3333, 0.2555], ["H", 0.6667, 0.6667, 0.2555], ["H", 0.8333, 0.0, 0.2555], ["H", 0.6667, 0.1667, 0.2555], ["H", 0.8333, 0.5, 0.2555], ["H", 0.0, 0.8333, 0.2555], ["H", 0.0, 0.3333, 0.2555], ["O", 0.4994, 0.2893, 0.7968], ["Al", 0.1959, 0.8715, 0.7662], ["Ho", 0.6525, 0.9839, 0.6656], ["Al", 0.3508, 0.3528, 0.8455], ["N", 0.1619, 0.1037, 0.7876], ["O", 0.1616, 0.6821, 0.6835], ["O", 0.6152, 0.0764, 0.8318], ["O", 0.5814, 0.4924, 0.742], ["O", 0.6313, 0.19, 0.6787], ["O", 0.1647, 0.3204, 0.9632], ["Al", 0.1737, 0.6764, 0.6459], ["Ho", 0.5558, 0.576, 0.8977], ["Ho", 0.5995, 0.2824, 0.8412], ["O", 0.767, 0.9855, 0.905], ["O", 0.025, 0.8094, 0.8402], ["O", 0.9922, 0.0083, 0.9637], ["O", 0.9782, 0.2711, 0.6785], ["O", 0.3541, 0.7328, 0.8233], ["O", 0.4844, 0.4944, 0.6332], ["Al", 0.41, 0.4012, 0.7203], ["O", 0.6495, 0.8393, 0.964], ["O", 0.3671, 0.4427, 0.8121], ["O", 0.4314, 0.8407, 0.9169], ["O", 0.4751, 0.7032, 0.871], ["O", 0.8335, 0.654, 0.9645], ["Al", 0.7462, 0.0255, 0.8176], ["O", 0.5982, 0.8993, 0.7939], ["O", 0.4912, 0.8825, 0.7004], ["O", 0.3616, 0.9073, 0.8633], ["O", 0.3442, 0.6961, 0.9656], ["O", 0.8512, 0.1748, 0.6308], ["Al", 0.3196, 0.722, 0.8624], ["Ho", 0.5855, 0.9686, 0.8812], ["O", 0.4764, 0.5032, 0.9633], ["O", 0.8176, 0.412, 0.8548], ["Ho", 0.1962, 0.6752, 0.9278], ["O", 0.535, 0.4618, 0.8574], ["N", 0.8046, 0.4747, 0.9127], ["Al", 0.1167, 0.2739, 0.6995], ["O", 0.841, 0.6637, 0.6309], ["O", 0.1502, 0.8225, 0.9624], ["O", 0.3439, 0.0443, 0.6745], ["O", 0.1639, 0.8244, 0.6297], ["Ho", 0.1113, 0.6601, 0.8124], ["O", 0.3388, 0.1757, 0.8429], ["Ho", 0.6329, 0.3269, 0.7177], ["Al", 0.1384, 0.425, 0.8832], ["Al", 0.8343, 0.4959, 0.9504], ["O", 0.3522, 0.1821, 0.6303], ["O", 0.3091, 0.3637, 0.7578], ["Al", 0.6562, 0.6785, 0.7537], ["O", 0.5076, 0.4074, 0.685], ["O", 0.3816, 0.2192, 0.7275], ["O", 0.0215, 0.7511, 0.7796], ["O", 0.5118, 0.0202, 0.6309], ["O", 0.104, 0.7987, 0.9039], ["O", 0.6292, 0.6152, 0.7899], ["Al", 0.8113, 0.3366, 0.8907], ["O", 0.9035, 0.1133, 0.7977], ["Ho", 0.385, 0.0061, 0.7166], ["N", 0.9407, 0.8314, 0.6922], ["Ho", 0.9498, 0.9086, 0.7989], ["Ho", 0.9236, 0.6313, 0.8755], ["O", 0.6704, 0.841, 0.6334], ["Ho", 0.3325, 0.6661, 0.7132], ["Ho", 0.546, 0.6917, 0.8247], ["N", 0.1389, 0.5938, 0.8735], ["O", 0.7938, 0.7369, 0.8943], ["O", 0.9577, 0.305, 0.8972], ["O", 0.1801, 0.3449, 0.6297], ["O", 0.8306, 0.1757, 0.9645], ["Ho", 0.7258, 0.624, 0.6693], ["Al", 0.0246, 0.1981, 0.6468], ["O", 0.0028, 0.0316, 0.6296], ["Ho", 0.1885, 0.9666, 0.8684], ["Al", 0.4924, 0.1592, 0.6506], ["Al", 0.9159, 0.9493, 0.7175], ["O", 0.3236, 0.6766, 0.631], ["O", 0.5085, 0.0138, 0.965], ["Al", 0.458, 0.9228, 0.8118], ["O", 0.4267, 0.3523, 0.9156], ["N", 0.2895, 0.4435, 0.6983], ["Al", 0.4726, 0.4297, 0.7814], ["O", 0.1689, 0.9633, 0.7371], ["O", 0.6559, 0.3226, 0.6309], ["Ho", 0.1255, 0.312, 0.7953], ["N", 0.8231, 0.5066, 0.6957], ["O", 0.6782, 0.3491, 0.9669], ["N", 0.3239, 0.9542, 0.7962], ["O", 0.0727, 0.4753, 0.7927], ["Ho", 0.9495, 0.1497, 0.9312], ["O", 0.5946, 0.1262, 0.74], ["O", 0.1683, 0.1932, 0.671], ["Ho", 0.6491, 0.9575, 0.742], ["Al", 0.2124, 0.1478, 0.7482], ["Ho", 0.0124, 0.6962, 0.7153], ["Al", 0.323, 0.3938, 0.9409], ["Ho", 0.8479, 0.3693, 0.6618], ["O", 0.2445, 0.7717, 0.7417], ["Al", 0.3267, 0.1244, 0.8033], ["O", 0.5247, 0.7146, 0.7406], ["O", 0.0189, 0.5192, 0.6302], ["O", 0.061, 0.1394, 0.7276], ["Ho", 0.5208, 0.2274, 0.9334], ["Ho", 0.1266, 0.9695, 0.6602], ["O", 0.9988, 0.5128, 0.964], ["Al", 0.8444, 0.9145, 0.8797], ["O", 0.1916, 0.3377, 0.858], ["O", 0.7842, 0.9884, 0.7042], ["N", 0.7638, 0.9026, 0.8433], ["O", 0.624, 0.1904, 0.8908], ["Al", 0.3484, 0.3763, 0.6603], ["O", 0.2608, 0.4805, 0.9149], ["O", 0.0256, 0.0097, 0.8955], ["Al", 0.5035, 0.8553, 0.9512], ["O", 0.8226, 0.8506, 0.752], ["O", 0.3449, 0.1797, 0.9637], ["Ho", 0.9791, 0.843, 0.9345]]}, "structure_after_r2scan": {"lattice_angstrom": [[9.228, 5.328, 0.0], [-9.228, 5.328, 0.0], [0.0, 0.0, 46.075]], "sites_fractional": [["Si", 0.0021, 0.5006, 0.5941], ["Si", 0.1666, 0.8315, 0.5936], ["Si", 0.999, 0.0013, 0.5935], ["Si", 0.1722, 0.3367, 0.5942], ["Si", 0.3348, 0.6682, 0.5955], ["Si", 0.3378, 0.1713, 0.5951], ["Si", 0.4993, 0.4992, 0.5977], ["Si", 0.6669, 0.8327, 0.5972], ["Si", 0.5023, 0.0002, 0.5952], ["Si", 0.6664, 0.3323, 0.5956], ["Si", 0.8338, 0.6655, 0.5961], ["Si", 0.8351, 0.165, 0.5942], ["C", 0.1678, 0.6663, 0.5804], ["C", 0.3345, 0.0013, 0.5821], ["C", 0.1695, 0.1679, 0.5811], ["C", 0.3368, 0.5026, 0.5819], ["C", 0.5014, 0.8337, 0.5821], ["C", 0.5025, 0.336, 0.5817], ["C", 0.6662, 0.6656, 0.5831], ["C", 0.8319, 0.9983, 0.5809], ["C", 0.6688, 0.1672, 0.5815], ["C", 0.8339, 0.4988, 0.5819], ["C", 0.0001, 0.8338, 0.5816], ["C", 0.0023, 0.3336, 0.5814], ["Si", 0.1669, 0.6664, 0.5399], ["Si", 0.3336, 0.0004, 0.5405], ["Si", 0.1676, 0.1669, 0.5401], ["Si", 0.3345, 0.5007, 0.5406], ["Si", 0.5004, 0.8333, 0.5408], ["Si", 0.5007, 0.3344, 0.5406], ["Si", 0.6659, 0.6661, 0.5413], ["Si", 0.8323, 0.9991, 0.5402], ["Si", 0.6671, 0.1667, 0.5404], ["Si", 0.8329, 0.4995, 0.5406], ["Si", 0.9995, 0.8332, 0.5403], ["Si", 0.0003, 0.3333, 0.5402], ["C", 0.1667, 0.5, 0.5266], ["C", 0.3333, 0.8333, 0.5266], ["C", 0.1667, 1.0, 0.5266], ["C", 0.3333, 0.3333, 0.5266], ["C", 0.5, 0.6667, 0.5266], ["C", 0.5, 0.1667, 0.5266], ["C", 0.6667, 0.5, 0.5266], ["C", 0.8333, 0.8333, 0.5266], ["C", 0.6667, 1.0, 0.5266], ["C", 0.8333, 0.3333, 0.5266], ["C", 0.0, 0.6667, 0.5266], ["C", 0.0, 0.1667, 0.5266], ["Si", 0.1667, 0.5, 0.4855], ["Si", 0.3333, 0.8333, 0.4855], ["Si", 0.1667, 1.0, 0.4855], ["Si", 0.3333, 0.3333, 0.4855], ["Si", 0.5, 0.6667, 0.4855], ["Si", 0.5, 0.1667, 0.4855], ["Si", 0.6667, 0.5, 0.4855], ["Si", 0.8333, 0.8333, 0.4855], ["Si", 0.6667, 1.0, 0.4855], ["Si", 0.8333, 0.3333, 0.4855], ["Si", 0.0, 0.6667, 0.4855], ["Si", 0.0, 0.1667, 0.4855], ["C", 0.1667, 0.6667, 0.4718], ["C", 0.3333, 0.0, 0.4718], ["C", 0.1667, 0.1667, 0.4718], ["C", 0.3333, 0.5, 0.4718], ["C", 0.5, 0.8333, 0.4718], ["C", 0.5, 0.3333, 0.4718], ["C", 0.6667, 0.6667, 0.4718], ["C", 0.8333, 0.0, 0.4718], ["C", 0.6667, 0.1667, 0.4718], ["C", 0.8333, 0.5, 0.4718], ["C", 0.0, 0.8333, 0.4718], ["C", 0.0, 0.3333, 0.4718], ["Si", 0.1667, 0.6667, 0.4308], ["Si", 0.3333, 0.0, 0.4308], ["Si", 0.1667, 0.1667, 0.4308], ["Si", 0.3333, 0.5, 0.4308], ["Si", 0.5, 0.8333, 0.4308], ["Si", 0.5, 0.3333, 0.4308], ["Si", 0.6667, 0.6667, 0.4308], ["Si", 0.8333, 0.0, 0.4308], ["Si", 0.6667, 0.1667, 0.4308], ["Si", 0.8333, 0.5, 0.4308], ["Si", 0.0, 0.8333, 0.4308], ["Si", 0.0, 0.3333, 0.4308], ["C", 1.0, 0.5, 0.4173], ["C", 0.1667, 0.8333, 0.4173], ["C", 0.0, 0.0, 0.4173], ["C", 0.1667, 0.3333, 0.4173], ["C", 0.3333, 0.6667, 0.4173], ["C", 0.3333, 0.1667, 0.4173], ["C", 0.5, 0.5, 0.4173], ["C", 0.6667, 0.8333, 0.4173], ["C", 0.5, 1.0, 0.4173], ["C", 0.6667, 0.3333, 0.4173], ["C", 0.8333, 0.6667, 0.4173], ["C", 0.8333, 0.1667, 0.4173], ["Si", 1.0, 0.5, 0.3762], ["Si", 0.1667, 0.8333, 0.3762], ["Si", 0.0, 0.0, 0.3762], ["Si", 0.1667, 0.3333, 0.3762], ["Si", 0.3333, 0.6667, 0.3762], ["Si", 0.3333, 0.1667, 0.3762], ["Si", 0.5, 0.5, 0.3762], ["Si", 0.6667, 0.8333, 0.3762], ["Si", 0.5, 1.0, 0.3762], ["Si", 0.6667, 0.3333, 0.3762], ["Si", 0.8333, 0.6667, 0.3762], ["Si", 0.8333, 0.1667, 0.3762], ["C", 0.1667, 0.6667, 0.3625], ["C", 0.3333, 0.0, 0.3625], ["C", 0.1667, 0.1667, 0.3625], ["C", 0.3333, 0.5, 0.3625], ["C", 0.5, 0.8333, 0.3625], ["C", 0.5, 0.3333, 0.3625], ["C", 0.6667, 0.6667, 0.3625], ["C", 0.8333, 0.0, 0.3625], ["C", 0.6667, 0.1667, 0.3625], ["C", 0.8333, 0.5, 0.3625], ["C", 0.0, 0.8333, 0.3625], ["C", 0.0, 0.3333, 0.3625], ["H", 0.1667, 0.6667, 0.3393], ["H", 0.3333, 0.0, 0.3393], ["H", 0.1667, 0.1667, 0.3393], ["H", 0.3333, 0.5, 0.3393], ["H", 0.5, 0.8333, 0.3393], ["H", 0.5, 0.3333, 0.3393], ["H", 0.6667, 0.6667, 0.3393], ["H", 0.8333, 0.0, 0.3393], ["H", 0.6667, 0.1667, 0.3393], ["H", 0.8333, 0.5, 0.3393], ["H", 0.0, 0.8333, 0.3393], ["H", 0.0, 0.3333, 0.3393], ["Si", 0.0023, 0.5, 0.0001], ["Si", 0.1633, 0.8303, 0.9976], ["Si", 0.9968, 0.999, 0.9994], ["Si", 0.163, 0.3274, 0.9987], ["Si", 0.3314, 0.6668, 0.0011], ["Si", 0.3317, 0.1674, 0.9987], ["Si", 0.4948, 0.4987, 0.9976], ["Si", 0.6643, 0.8335, 0.9994], ["Si", 0.4991, 0.0032, 0.0007], ["Si", 0.6639, 0.3322, 0.0029], ["Si", 0.8303, 0.6623, 0.0], ["Si", 0.83, 0.1663, 0.999], ["C", 0.1652, 0.6669, 0.0135], ["C", 0.3297, 0.9991, 0.0121], ["C", 0.1646, 0.1638, 0.0132], ["C", 0.3296, 0.4977, 0.0127], ["C", 0.4988, 0.8346, 0.014], ["C", 0.4971, 0.334, 0.0134], ["C", 0.6638, 0.6648, 0.0119], ["C", 0.8312, 0.9997, 0.0131], ["C", 0.6652, 0.1663, 0.0143], ["C", 0.834, 0.4991, 0.0142], ["C", 0.9974, 0.8314, 0.0124], ["C", 0.9992, 0.332, 0.0127], ["Si", 0.1663, 0.6668, 0.0545], ["Si", 0.3321, 0.9997, 0.054], ["Si", 0.1663, 0.166, 0.0542], ["Si", 0.3325, 0.4991, 0.0541], ["Si", 0.5, 0.8338, 0.0547], ["Si", 0.4988, 0.3335, 0.0545], ["Si", 0.6659, 0.666, 0.0539], ["Si", 0.833, 0.9999, 0.0542], ["Si", 0.6665, 0.1661, 0.055], ["Si", 0.8339, 0.5001, 0.055], ["Si", 0.9997, 0.8331, 0.054], ["Si", 0.0002, 0.333, 0.0542], ["C", 0.1667, 0.5, 0.0682], ["C", 0.3333, 0.8333, 0.0682], ["C", 0.1667, 1.0, 0.0682], ["C", 0.3333, 0.3333, 0.0682], ["C", 0.5, 0.6667, 0.0682], ["C", 0.5, 0.1667, 0.0682], ["C", 0.6667, 0.5, 0.0682], ["C", 0.8333, 0.8333, 0.0682], ["C", 0.6667, 1.0, 0.0682], ["C", 0.8333, 0.3333, 0.0682], ["C", 0.0, 0.6667, 0.0682], ["C", 0.0, 0.1667, 0.0682], ["Si", 0.1667, 0.5, 0.1093], ["Si", 0.3333, 0.8333, 0.1093], ["Si", 0.1667, 1.0, 0.1093], ["Si", 0.3333, 0.3333, 0.1093], ["Si", 0.5, 0.6667, 0.1093], ["Si", 0.5, 0.1667, 0.1093], ["Si", 0.6667, 0.5, 0.1093], ["Si", 0.8333, 0.8333, 0.1093], ["Si", 0.6667, 1.0, 0.1093], ["Si", 0.8333, 0.3333, 0.1093], ["Si", 0.0, 0.6667, 0.1093], ["Si", 0.0, 0.1667, 0.1093], ["C", 0.1667, 0.6667, 0.123], ["C", 0.3333, 0.0, 0.123], ["C", 0.1667, 0.1667, 0.123], ["C", 0.3333, 0.5, 0.123], ["C", 0.5, 0.8333, 0.123], ["C", 0.5, 0.3333, 0.123], ["C", 0.6667, 0.6667, 0.123], ["C", 0.8333, 0.0, 0.123], ["C", 0.6667, 0.1667, 0.123], ["C", 0.8333, 0.5, 0.123], ["C", 0.0, 0.8333, 0.123], ["C", 0.0, 0.3333, 0.123], ["Si", 0.1667, 0.6667, 0.164], ["Si", 0.3333, 0.0, 0.164], ["Si", 0.1667, 0.1667, 0.164], ["Si", 0.3333, 0.5, 0.164], ["Si", 0.5, 0.8333, 0.164], ["Si", 0.5, 0.3333, 0.164], ["Si", 0.6667, 0.6667, 0.164], ["Si", 0.8333, 0.0, 0.164], ["Si", 0.6667, 0.1667, 0.164], ["Si", 0.8333, 0.5, 0.164], ["Si", 0.0, 0.8333, 0.164], ["Si", 0.0, 0.3333, 0.164], ["C", 1.0, 0.5, 0.1775], ["C", 0.1667, 0.8333, 0.1775], ["C", 0.0, 0.0, 0.1775], ["C", 0.1667, 0.3333, 0.1775], ["C", 0.3333, 0.6667, 0.1775], ["C", 0.3333, 0.1667, 0.1775], ["C", 0.5, 0.5, 0.1775], ["C", 0.6667, 0.8333, 0.1775], ["C", 0.5, 1.0, 0.1775], ["C", 0.6667, 0.3333, 0.1775], ["C", 0.8333, 0.6667, 0.1775], ["C", 0.8333, 0.1667, 0.1775], ["Si", 1.0, 0.5, 0.2186], ["Si", 0.1667, 0.8333, 0.2186], ["Si", 0.0, 0.0, 0.2186], ["Si", 0.1667, 0.3333, 0.2186], ["Si", 0.3333, 0.6667, 0.2186], ["Si", 0.3333, 0.1667, 0.2186], ["Si", 0.5, 0.5, 0.2186], ["Si", 0.6667, 0.8333, 0.2186], ["Si", 0.5, 1.0, 0.2186], ["Si", 0.6667, 0.3333, 0.2186], ["Si", 0.8333, 0.6667, 0.2186], ["Si", 0.8333, 0.1667, 0.2186], ["C", 0.1667, 0.6667, 0.2323], ["C", 0.3333, 0.0, 0.2323], ["C", 0.1667, 0.1667, 0.2323], ["C", 0.3333, 0.5, 0.2323], ["C", 0.5, 0.8333, 0.2323], ["C", 0.5, 0.3333, 0.2323], ["C", 0.6667, 0.6667, 0.2323], ["C", 0.8333, 0.0, 0.2323], ["C", 0.6667, 0.1667, 0.2323], ["C", 0.8333, 0.5, 0.2323], ["C", 0.0, 0.8333, 0.2323], ["C", 0.0, 0.3333, 0.2323], ["H", 0.1667, 0.6667, 0.2555], ["H", 0.3333, 0.0, 0.2555], ["H", 0.1667, 0.1667, 0.2555], ["H", 0.3333, 0.5, 0.2555], ["H", 0.5, 0.8333, 0.2555], ["H", 0.5, 0.3333, 0.2555], ["H", 0.6667, 0.6667, 0.2555], ["H", 0.8333, 0.0, 0.2555], ["H", 0.6667, 0.1667, 0.2555], ["H", 0.8333, 0.5, 0.2555], ["H", 0.0, 0.8333, 0.2555], ["H", 0.0, 0.3333, 0.2555], ["O", 0.4955, 0.2535, 0.7975], ["Al", 0.1919, 0.8303, 0.767], ["Ho", 0.6453, 0.9655, 0.6661], ["Al", 0.3447, 0.3186, 0.8464], ["N", 0.1566, 0.0666, 0.7888], ["O", 0.158, 0.6685, 0.6834], ["O", 0.6086, 0.0376, 0.8321], ["O", 0.5729, 0.4579, 0.7413], ["O", 0.6277, 0.1676, 0.6781], ["O", 0.1623, 0.3082, 0.963], ["Al", 0.1692, 0.6657, 0.6457], ["Ho", 0.5325, 0.5429, 0.9005], ["Ho", 0.5939, 0.2384, 0.8411], ["O", 0.7623, 0.9599, 0.906], ["O", 0.0163, 0.776, 0.8416], ["O", 0.9901, 0.9957, 0.9635], ["O", 0.9713, 0.2444, 0.6794], ["O", 0.3444, 0.6922, 0.8245], ["O", 0.4854, 0.4856, 0.6338], ["Al", 0.4006, 0.3637, 0.7203], ["O", 0.6473, 0.8339, 0.964], ["O", 0.3583, 0.4014, 0.8123], ["O", 0.4252, 0.8259, 0.9172], ["O", 0.4663, 0.6768, 0.8733], ["O", 0.8311, 0.6415, 0.9638], ["Al", 0.736, 0.979, 0.8183], ["O", 0.5899, 0.8585, 0.7941], ["O", 0.4814, 0.8507, 0.6994], ["O", 0.3524, 0.8745, 0.8634], ["O", 0.3401, 0.6869, 0.9655], ["O", 0.852, 0.1667, 0.6305], ["Al", 0.3114, 0.6906, 0.8637], ["Ho", 0.5803, 0.9348, 0.8809], ["O", 0.4752, 0.4881, 0.9621], ["O", 0.8091, 0.3874, 0.8545], ["Ho", 0.1895, 0.6583, 0.9282], ["O", 0.5232, 0.4471, 0.8582], ["N", 0.7983, 0.4369, 0.9134], ["Al", 0.1106, 0.2423, 0.6999], ["O", 0.8389, 0.6616, 0.6311], ["O", 0.1509, 0.8173, 0.9619], ["O", 0.3332, 0.0221, 0.6735], ["O", 0.1592, 0.8135, 0.6295], ["Ho", 0.0987, 0.6175, 0.8153], ["O", 0.3382, 0.1441, 0.8441], ["Ho", 0.6248, 0.2933, 0.7173], ["Al", 0.1381, 0.3907, 0.8833], ["Al", 0.8308, 0.4806, 0.9504], ["O", 0.3545, 0.1861, 0.6313], ["O", 0.3012, 0.323, 0.758], ["Al", 0.6428, 0.6427, 0.7539], ["O", 0.499, 0.3651, 0.6836], ["O", 0.3729, 0.1819, 0.727], ["O", 0.0191, 0.7122, 0.7814], ["O", 0.5099, 0.0142, 0.6308], ["O", 0.0913, 0.7668, 0.9044], ["O", 0.6127, 0.5777, 0.7898], ["Al", 0.8118, 0.3087, 0.8896], ["O", 0.8985, 0.0683, 0.8001], ["Ho", 0.369, 0.9692, 0.715], ["N", 0.929, 0.7992, 0.6923], ["Ho", 0.9473, 0.8708, 0.7986], ["Ho", 0.9052, 0.6023, 0.8773], ["O", 0.6658, 0.8383, 0.6324], ["Ho", 0.324, 0.6336, 0.712], ["Ho", 0.5348, 0.6454, 0.8275], ["N", 0.1335, 0.5609, 0.876], ["O", 0.7819, 0.7043, 0.8971], ["O", 0.9546, 0.2728, 0.8961], ["O", 0.1758, 0.3296, 0.6301], ["O", 0.8278, 0.169, 0.9639], ["Ho", 0.7167, 0.5865, 0.6687], ["Al", 0.0207, 0.1801, 0.6467], ["O", 0.9987, 0.0158, 0.6293], ["Ho", 0.1805, 0.9329, 0.8691], ["Al", 0.4878, 0.148, 0.6516], ["Al", 0.9025, 0.915, 0.7179], ["O", 0.3202, 0.6693, 0.6308], ["O", 0.5052, 0.0062, 0.9644], ["Al", 0.4501, 0.8809, 0.812], ["O", 0.4372, 0.3167, 0.9151], ["N", 0.2861, 0.4113, 0.698], ["Al", 0.4629, 0.3911, 0.7817], ["O", 0.163, 0.9261, 0.7387], ["O", 0.6587, 0.3196, 0.6317], ["Ho", 0.1146, 0.2697, 0.8004], ["N", 0.8174, 0.4774, 0.6954], ["O", 0.6741, 0.3393, 0.9671], ["N", 0.3206, 0.9186, 0.7965], ["O", 0.056, 0.4287, 0.7975], ["Ho", 0.9415, 0.129, 0.932], ["O", 0.5786, 0.0873, 0.738], ["O", 0.1581, 0.165, 0.6704], ["Ho", 0.6312, 0.9191, 0.7412], ["Al", 0.2048, 0.1127, 0.749], ["Ho", 0.0038, 0.6682, 0.7151], ["Al", 0.3248, 0.3393, 0.943], ["Ho", 0.8469, 0.3463, 0.6616], ["O", 0.2374, 0.7334, 0.7413], ["Al", 0.3228, 0.088, 0.804], ["O", 0.5144, 0.6799, 0.7391], ["O", 0.0137, 0.5086, 0.6304], ["O", 0.0545, 0.1022, 0.7272], ["Ho", 0.5374, 0.2052, 0.9325], ["Ho", 0.109, 0.9414, 0.6606], ["O", 0.9997, 0.5076, 0.9638], ["Al", 0.8342, 0.8807, 0.8813], ["O", 0.1769, 0.3008, 0.855], ["O", 0.7727, 0.9578, 0.7049], ["N", 0.7469, 0.8586, 0.8453], ["O", 0.6247, 0.16, 0.8895], ["Al", 0.3446, 0.3422, 0.6584], ["O", 0.2696, 0.4268, 0.9124], ["O", 0.0191, 0.9773, 0.8954], ["Al", 0.4985, 0.8443, 0.9514], ["O", 0.8129, 0.8122, 0.7521], ["O", 0.3416, 0.1847, 0.9629], ["Ho", 0.9771, 0.8276, 0.935]]}, "definitions": "The barrier for holes is the channel's valence edge less the insulator's, and that for electrons is the insulator's conduction edge less the channel's. By our own rule, the glass's valence edge passes over one filled level for every 20 anions, which in oxides usually puts it 0.2 to 0.7 eV under the highest, and with nitrogen can put it further. Its conduction edge passes over up to as many empty levels that are spread over fewer than ten atoms.", "run_times": ["r²SCAN and HSE06 on the channel's crystal in our DFT code (8 atoms): 8 s on 16 vCPUs (Intel Xeon).", "melt, quench and vibrations of the glass with PET-MAD, 6 runs (107 atoms): 2,493 to 2,924 s each on 4 vCPUs (AMD EPYC).", "r²SCAN relaxation of the glass in our DFT code, 6 runs (107 atoms): 210 to 555 s each on 16 vCPUs (Intel Xeon).", "levels of the glass in our DFT code, once with HSE06 and twice with dielectric-dependent PBE0, 6 runs (107 atoms): 309 to 579 s each on 16 vCPUs (Intel Xeon).", "melt and quench of the insulator on the channel with PET-MAD, 10 runs (286 atoms): 838 to 1,569 s each on 16 vCPUs (AMD EPYC, Intel Xeon).", "r²SCAN relaxation of the stack in our DFT code, 10 runs (382 atoms): 249 to 784 s each on 16 vCPUs (Intel Xeon)."]}